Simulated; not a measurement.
{"formula": "TiBrCl2", "space_group": "Amm2", "property": "a calculation that gave no result", "of": {"calculation": "magnetocrystalline anisotropy", "settings": {"functional": "r2SCAN", "self-consistent": false}}, "method": {"name": "magnetocrystalline anisotropy, for the crystal as relaxed in r²SCAN+U+rVV10 (U = 1.4 eV on Ti)", "program": "dft"}, "notes": ["The remaining notes are on the crystal's structure and ground state.", "In our tests on five chlorides and bromides, the gap in r²SCAN with a U was up to 1.5 eV too narrow.", "r²SCAN+U+rVV10 can choose the wrong magnetic order, or give one to a crystal that really has none.", "A U can give moments to a compound with one d electron that really has none, as it does the metal SrVO₃, and VO₂, whose ions really pair."], "structure": {"cell": {"a": 5.979, "b": 11.156, "c": 6.292}, "sites": [["Ti", "4c", 0.2531, 0, 0], ["Br", "4d", 0, 0.1608, 0.1679], ["Cl", "2a", 0, 0, 0.6976], ["Cl", "2b", 0.5, 0, 0.3057], ["Cl", "4e", 0.5, 0.1492, 0.8431]], "relaxed_in": "r²SCAN+U+rVV10 (U = 1.4 eV on Ti)", "starting_structure": "a calculated one from the Open Quantum Materials Database"}, "ground_state": {"method": "r²SCAN+U+rVV10", "program": "dft", "energy_above_hull_meV_per_atom": 31, "magnetic_order": "antiferromagnetic"}, "notes_on_the_results": {"notes": ["The anisotropy is not settled, since the spins' response to spin–orbit coupling could not be solved in second variation. Self-consistent runs, which don't need that response, weren't made."]}, "run_times": {"this_calculation": ["r²SCAN single point with force-theorem magnetic anisotropy, stopped by an error (8 atoms, 48 k-points, spin-polarised): 50 s on 16 vCPUs (Intel Xeon).", "r²SCAN single point, 2 runs (8 atoms, spin-polarised): 78 s (48 k-points) and 97 s (90 k-points) on 4 vCPUs (Intel Xeon).", "pymatgen, Ewald sums of magnetic dipoles: 2 s on 4 vCPUs (AMD EPYC).", "Together these used 25 vCPU-minutes."]}}